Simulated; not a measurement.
{"formula": "LiCr2TiO6", "space_group": "P1", "property": "relaxed structure and formation energy", "method": {"name": "r²SCAN+U (U = 1 eV on Cr and 1.4 eV on Ti)", "program": "dft", "known_error": "On oxides and halides with a U in our tests, it missed measured formation enthalpies by 0.03 eV per atom and volumes by 1% on average. Its competing phases and elements may have used any of our builds. Put on one zero, their energies agreed within 0.13 meV per atom in nine of ten, but about one magnetic run in fifty ended in another state."}, "notes": ["A learned potential took the relaxation's first steps, and DFT finished it. No distortion of lower symmetry was looked for, except any that an order of spins or orbitals brings, so the crystal may be unstable against one.", "The hull is built from a list of measured and predicted phases of these elements, in the same method. Most of those were relaxed by a learned potential and then loosely by DFT, which in a few left the potential's cell as it was.", "The energies of the metals with a U, and of O₂, F₂ and Cl₂, each have a shift that is fitted to measured formation enthalpies.", "A label such as Cr1 counts that element's sites, in the structure's order.", "The formation energy is relative to bcc Li, Cr's fitted energy, Ti's fitted energy and O₂'s fitted energy.", "Our list of phases has no other structure of this formula, so none was compared.", "In our tests on oxides, the gap in r²SCAN with a U missed measured ones by 0.5 eV on average, and was about as often too wide as too narrow.", "r²SCAN+U can choose the wrong magnetic order, or give one to a crystal that really has none."], "caution": "Some of these results are doubtful; see the notes after them.", "structure": {"cell": {"a": 4.934, "b": 4.95, "c": 5.304, "alpha": 91.1, "beta": 116.58, "gamma": 119.17}, "sites": [["Li", "1a", 0, 0, 0], ["Cr", "1a", 0.5739, 0.7922, 0.3636], ["Cr", "1a", 0.582, 0.2943, 0.8733], ["Ti", "1a", 0.9925, 0.4886, 0.4841], ["O", "1a", 0.079, 0.1912, 0.6472], ["O", "1a", 0.0804, 0.4143, 0.1627], ["O", "1a", 0.4506, 0.8826, 0.6452], ["O", "1a", 0.4921, 0.0674, 0.1695], ["O", "1a", 0.7373, 0.6681, 0.1654], ["O", "1a", 0.7502, 0.5611, 0.6433]], "relaxed_in": "r²SCAN+U (U = 1 eV on Cr and 1.4 eV on Ti)", "before_relaxation": {"source": "a calculated one from the Alexandria database", "space_group": "P1", "cell": {"a": 5.005, "b": 5.018, "c": 5.394, "alpha": 90.99, "beta": 116.56, "gamma": 119.18}, "sites": [["Li", "1a", 0, 0, 0], ["Cr", "1a", 0.5719, 0.7906, 0.3616], ["Cr", "1a", 0.5787, 0.2924, 0.8695], ["Ti", "1a", 0.9895, 0.4873, 0.4798], ["O", "1a", 0.0747, 0.1928, 0.6437], ["O", "1a", 0.0778, 0.4127, 0.1617], ["O", "1a", 0.4449, 0.8774, 0.6403], ["O", "1a", 0.491, 0.0684, 0.1676], ["O", "1a", 0.7381, 0.6693, 0.1639], ["O", "1a", 0.7504, 0.5615, 0.6377]]}}, "values": {"formation_energy_eV_per_atom": -2.522, "energy_above_hull_meV_per_atom": 68, "band_gap_eV": 0.46, "gap_is_direct": false, "least_direct_gap_eV": 0.6, "density_g_per_cm3": 4.39, "volume_Å3_per_atom": 9.64, "magnetic_order": "ferromagnetic", "kind_of_order_is_decided_in_this_method": false, "net_moment_μB_per_formula_unit": 5.0, "dimensions_of_bonding": 3, "is_polar": true, "nearest_neighbours_Å": {"Cr–O": 1.82, "Ti–O": 1.85, "Li–O": 1.99}, "neighbours": {"Li": "6 O at 1.99 to 2.25 Å [LiO₆ octahedron, uneven bonds, angles 72 to 108°]", "Cr1": "6 O at 1.82 to 2.04 Å [CrO₆ octahedron, uneven bonds, angles 83 to 99°]", "Cr2": "6 O at 1.95 to 2.03 Å [CrO₆ octahedron, angles 80 to 96°]", "Ti": "6 O at 1.85 to 2.12 Å [TiO₆ octahedron, uneven bonds, angles 77 to 107°]", "O1 and O2": "1 Ti at 1.85 to 2.01 Å, 2 Cr at 1.93 to 2.03 Å and 1 Li at 1.99 to 2.22 Å", "O3, O4 and O6": "1 Ti at 1.88 to 2.09 Å, 2 Cr at 1.82 to 2.04 Å and 1 Li at 2.01 to 2.25 Å", "O5": "2 Cr at 1.83 and 1.96 Å, 1 Li at 2.04 Å and 1 Ti at 2.12 Å"}, "shortest_distances_of_other_pairs_Å": {"Cr–Ti": 2.76, "Li–Cr": 2.88, "Li–Ti": 3.52, "Cr–Cr": 3.58}, "lowest_mixture_of_other_formulas": [{"formula": "Cr2O3", "space_group": "R-3c", "share_of_atoms": 0.333, "formation_energy_eV_per_atom": -2.375, "structure_is_from": "the Materials Project"}, {"formula": "Li2CrO4", "space_group": "R-3", "share_of_atoms": 0.233, "formation_energy_eV_per_atom": -2.08, "structure_is_from": "the Materials Project"}, {"formula": "LiCrTiO4", "space_group": "Imma", "share_of_atoms": 0.233, "formation_energy_eV_per_atom": -2.797, "structure_is_from": "the Materials Project"}, {"formula": "TiO2", "space_group": "I4_1/amd", "share_of_atoms": 0.2, "formation_energy_eV_per_atom": -3.301, "structure_is_from": "the Materials Project"}], "energy_above_that_mixture_meV_per_atom": 68}, "notes_on_the_results": {"notes": ["Through its 6 O, Li shares a face with 1 Cr, edges with 3 Cr, and corners with 3 Cr and 6 Ti. Through its 6 O, Cr1 shares a face with 1 Li, edges with 3 Ti, and corners with 3 Li and 6 Cr (Cr–O–Cr 132 to 141°). Through its 6 O, Cr2 shares a face with 1 Ti, edges with 3 Li, and corners with 6 Cr (Cr–O–Cr 132 to 141°) and 3 Ti. Through its 6 O, Ti shares a face with 1 Cr, edges with 3 Cr, and corners with 6 Li and 3 Cr.", "The TiO₂ in the mixture lies 8 meV per atom below its usual form, which is in space group P4_2/mnm (COD 9001681).", "The magnetic order is undecided, since the lowest states are too close to rank with confidence.", "The gap depends on the order: in r²SCAN+U and on the same k-points, another state, with opposed spins and no net moment, has a gap that is 0.34 eV wider.", "Occupations of the d shells' natural orbitals, out of 1 for each spin, with U = 1 eV on Cr and 1.4 eV on Ti: Cr1, majority 0.97 × 2, 0.45, 0.41, 0.36 and minority 0.32, 0.29, 0.18, 0.14, 0.13; Cr2, majority 0.97 × 2, 0.94, 0.33, 0.31 and minority 0.24, 0.23, 0.10, 0.09 × 2; Ti, majority 0.30, 0.29, 0.19, 0.18, 0.17 and minority 0.29, 0.28, 0.17, 0.16, 0.15.", "The electrons with a U may settle in several states, and this is the lowest that a search found in this cell.", "The band gap is indirect, from the zone-boundary point k = (0, 0.5, −0.5) to the zone-boundary point k = (0.5, −0.5, 0). Both edges of the gap belong to the majority spin. The least direct gap within one spin lies at a point near k = (0.26, −0.57, 0.36). Here k is in the reciprocal axes of the conventional cell."]}, "run_times": {"relaxation_and_ground_state": ["The learned potential PET-OMat, first guess at the structure, which DFT may not use (10 atoms): 12 s on 4 vCPUs (AMD EPYC).", "r²SCAN+U single point, 12 runs (10 atoms): from 14 s (60 k-points, spin-polarised, light settings) to 27 s (144 k-points, spin-polarised, light settings) on 4 vCPUs (Intel Xeon), summing to 4.3 min.", "r²SCAN+U single point, 27 runs (spin-polarised): from 6 s (10 atoms, 210 k-points, light settings) to 63 s (40 atoms, 48 k-points, light settings) on 16 vCPUs, summing to 11 min.", "r²SCAN+U search for the lowest filling of the orbitals, 2 runs (10 atoms, 3×3×3 k-mesh, spin-polarised, light settings): 16 to 27 s each on 4 vCPUs (Intel Xeon).", "r²SCAN+U relaxation, 5 runs (spin-polarised): from 28 s (20 atoms, 108 k-points, 9 steps) to 87 s (20 atoms, 96 k-points, 7 steps) on 16 vCPUs, summing to 4.0 min.", "r²SCAN+U single point with band energies, 3 runs (10 atoms, 448 k-points, spin-polarised): from 19 s (bands at 15 k-points) to 83 s (bands at 75 k-points) on 16 vCPUs (Intel Xeon), summing to 2.4 min.", "Together these used 4.9 vCPU-hours."]}}